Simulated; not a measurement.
{"formula": "MgAu2Al3", "space_group": "Pmc2_1", "property": "Bader charges", "method": {"name": "r²SCAN, with Bader's analysis of the density", "program": "our DFT code", "known_error": "In our tests on over 100 crystals, our DFT code's and VASP's mean charges of an element differed by 0.01 e in the median, and by about 0.3 e at most, in perchlorates, where our DFT code's match a calculation with all the electrons."}, "notes": ["Sites are numbered by element in the order of the structure's list, and are given only where an element's atoms differ by 0.05 e or more.", "A Bader charge is not an oxidation state: in a salt it's usually smaller, and in an alloy it also counts how the atoms share the space.", "Our own script averages the atoms' charges, and gives any maximum of the density on a bond between two like atoms of a non-metal or metalloid to those atoms.", "Electrons between the atoms, as in an electride, count as an atom's unless the density has a maximum there.", "The values leave out spin–orbit coupling."], "values": {"mean_charges_e": {"Mg": 1.61, "Au": -3.16, "Al": 1.57}, "charges_of_unlike_sites_e": {"Au1": -3.12, "Au2": -3.2, "Al1": 1.75, "Al2": 1.59, "Al3": 1.36}, "mean_basin_volumes_Å3": {"Mg": 6.1, "Au": 35.0, "Al": 9.4}}, "structure": {"cell": {"a": 3.997, "b": 8.041, "c": 6.483}, "sites": [["Mg", "2a", 0, 0.085, 0], ["Au", "2a", 0, 0.403, 0.2247], ["Au", "2b", 0.5, 0.1079, 0.6977], ["Al", "2a", 0, 0.2974, 0.6043], ["Al", "2b", 0.5, 0.2043, 0.3066], ["Al", "2b", 0.5, 0.4051, 0.9125]], "relaxed_in": "r²SCAN", "starting_structure": "a calculated one from the Alexandria database"}, "ground_state": {"method": "r²SCAN", "program": "our DFT code", "energy_above_hull_meV_per_atom": 96, "magnetic_order": "none"}, "run_times": {"this_property": ["Our DFT code, r²SCAN single point with Bader charges (12 atoms, 420 k-points): 58 s on 4 vCPUs (Intel Xeon)."]}}